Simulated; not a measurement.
{"series": "Core levels of the products of the adsorption of F2 on Ru(0001)", "what_changes": "how the surface is ended", "about": "These values are gathered from the members' own records, and the series may have further members that aren't given here. A pair of members is compared in the methods that have both. The methods disagree on it if two put it in opposite orders, each by more than any stated margin, and it's otherwise too close to tell if one is within that margin. Signs are counted likewise. A percentage is null where the mean size is within the margin. Agreement between methods doesn't show that they're right.", "quantities": [{"quantity": "F 1s binding energy from the Fermi level, in eV", "methods_and_checks": ["Plane-wave PAW DFT in VASP 6.6.1, as the difference of total energies with and without a core hole, corrected on a surface for the hole's periodic images. Each functional takes the same structure, which r²SCAN+rVV10 in our DFT code relaxed, mostly from a learned potential's proposal. Each element's binding energies are tied to one measured line, so the functionals' agreement on their size shows little, and it's their changes between members that test them. The runs have a frozen core, and on our test molecules r²SCAN's 2p shifts of Al, Si, P and S were on average 6 to 7% larger than all-electron PySCF's, by up to 0.6 eV, and some metals' were off by as large a share or more. A small shift whose initial- and final-state parts nearly cancel can be off by a larger one. A member with unlike atoms of an element gives the sort that its note names. Unless the quantity names an element, that atom can be of another element from one member to the next, as the one that binds comes first. Outside metals each face has its own zero, its vacuum level, so a change of binding energy between faces includes that of their potentials, and spectra wouldn't show it as it stands. Members can differ in their site and coverage, and their own records have the known errors."], "members": [{"member": "bare Ru(0001)", "note": "1s of F, bonded to 3 Ru of the surface; its sort is unchecked against measurements", "r²SCAN": 683.15, "RPBE": 683.19, "PBEsol": 683.31}, {"member": "Ru(0001), with a full layer of H in fcc hollows", "note": "1s of F, bonded to 3 Ru of the surface; its sort is unchecked against measurements", "r²SCAN": 683.19, "RPBE": 683.15, "PBEsol": 683.31}, {"member": "Ru(0001), with a quarter layer of O in hcp hollows (2×2)", "note": "1s of F, bonded to Ru of the surface; its sort is unchecked against measurements", "r²SCAN": 681.96, "RPBE": 682.08, "PBEsol": 682.15}], "agreement": {"margin": 0.1, "all methods": {"on_each_member's_sign": {"agree": 3, "disagree": 0}, "on_each_pair's_order": {"agree": 2, "disagree": 0, "too_close_to_tell": 1}}, "RPBE against r²SCAN": {"on_each_member's_sign": {"agree": 3, "disagree": 0}, "on_each_pair's_order": {"agree": 2, "disagree": 0, "too_close_to_tell": 1}, "mean_difference": 0.04, "mean_absolute_difference_as_percent_of_the_mean_size": 0.0, "mean_absolute_difference_in_changes_between_members_as_percent_of_their_mean_size": 13.0}, "PBEsol against r²SCAN": {"on_each_member's_sign": {"agree": 3, "disagree": 0}, "on_each_pair's_order": {"agree": 2, "disagree": 0, "too_close_to_tell": 1}, "mean_difference": 0.157, "mean_absolute_difference_as_percent_of_the_mean_size": 0.0, "mean_absolute_difference_in_changes_between_members_as_percent_of_their_mean_size": 5.7}}}, {"quantity": "shift from free F2's F bonded to F, in eV", "methods_and_checks": ["Plane-wave PAW DFT in VASP 6.6.1, as the difference of total energies with and without a core hole, corrected on a surface for the hole's periodic images. Each functional takes the same structure, which r²SCAN+rVV10 in our DFT code relaxed, mostly from a learned potential's proposal. Each element's binding energies are tied to one measured line, so the functionals' agreement on their size shows little, and it's their changes between members that test them. The runs have a frozen core, and on our test molecules r²SCAN's 2p shifts of Al, Si, P and S were on average 6 to 7% larger than all-electron PySCF's, by up to 0.6 eV, and some metals' were off by as large a share or more. A small shift whose initial- and final-state parts nearly cancel can be off by a larger one. A member with unlike atoms of an element gives the sort that its note names. Unless the quantity names an element, that atom can be of another element from one member to the next, as the one that binds comes first. Outside metals each face has its own zero, its vacuum level, so a change of binding energy between faces includes that of their potentials, and spectra wouldn't show it as it stands. Members can differ in their site and coverage, and their own records have the known errors."], "members": [{"member": "bare Ru(0001)", "note": "1s of F, bonded to 3 Ru of the surface; counted from free F2's F bonded to F; its sort is unchecked against measurements", "r²SCAN": -8.55, "RPBE": -8.62, "PBEsol": -8.36}, {"member": "Ru(0001), with a full layer of H in fcc hollows", "note": "1s of F, bonded to 3 Ru of the surface; counted from free F2's F bonded to F; its sort is unchecked against measurements", "r²SCAN": -8.55, "RPBE": -8.68, "PBEsol": -8.5}, {"member": "Ru(0001), with a quarter layer of O in hcp hollows (2×2)", "note": "1s of F, bonded to Ru of the surface; counted from free F2's F bonded to F; its sort is unchecked against measurements", "r²SCAN": -9.57, "RPBE": -9.57, "PBEsol": -9.39}], "agreement": {"margin": 0.1, "all methods": {"on_each_member's_sign": {"agree": 3, "disagree": 0}, "on_each_pair's_order": {"agree": 2, "disagree": 0, "too_close_to_tell": 1}}, "RPBE against r²SCAN": {"on_each_member's_sign": {"agree": 3, "disagree": 0}, "on_each_pair's_order": {"agree": 2, "disagree": 0, "too_close_to_tell": 1}, "mean_difference": -0.0667, "mean_absolute_difference_as_percent_of_the_mean_size": 0.7, "mean_absolute_difference_in_changes_between_members_as_percent_of_their_mean_size": 12.7}, "PBEsol against r²SCAN": {"on_each_member's_sign": {"agree": 3, "disagree": 0}, "on_each_pair's_order": {"agree": 2, "disagree": 0, "too_close_to_tell": 1}, "mean_difference": 0.14, "mean_absolute_difference_as_percent_of_the_mean_size": 1.6, "mean_absolute_difference_in_changes_between_members_as_percent_of_their_mean_size": 13.7}}}, {"quantity": "shift from the substrate's own line, of a surface atom that the species has changed, in eV", "methods_and_checks": ["Plane-wave PAW DFT in VASP 6.6.1, as the difference of total energies with and without a core hole, corrected on a surface for the hole's periodic images. Each functional takes the same structure, which r²SCAN+rVV10 in our DFT code relaxed, mostly from a learned potential's proposal. Each element's binding energies are tied to one measured line, so the functionals' agreement on their size shows little, and it's their changes between members that test them. The runs have a frozen core, and on our test molecules r²SCAN's 2p shifts of Al, Si, P and S were on average 6 to 7% larger than all-electron PySCF's, by up to 0.6 eV, and some metals' were off by as large a share or more. A small shift whose initial- and final-state parts nearly cancel can be off by a larger one. A member with unlike atoms of an element gives the sort that its note names. Unless the quantity names an element, that atom can be of another element from one member to the next, as the one that binds comes first. Outside metals each face has its own zero, its vacuum level, so a change of binding energy between faces includes that of their potentials, and spectra wouldn't show it as it stands. Members can differ in their site and coverage, and their own records have the known errors."], "members": [{"member": "bare Ru(0001)", "note": "3d5/2 of surface Ru bonded to 9 Ru, and to F of the species; its sort is unchecked against measurements", "r²SCAN": -0.25, "RPBE": -0.25, "PBEsol": -0.22}, {"member": "Ru(0001), with a full layer of H in fcc hollows", "note": "3d5/2 of surface Ru bonded to 2 H and 9 Ru, and to F of the species; its sort is unchecked against measurements", "r²SCAN": -0.12, "RPBE": -0.12, "PBEsol": -0.12}, {"member": "Ru(0001), with a quarter layer of O in hcp hollows (2×2)", "note": "3d5/2 of surface Ru bonded to 9 Ru, and to F of the species; its sort is unchecked against measurements", "r²SCAN": 0.05, "RPBE": 0.06, "PBEsol": 0.09}], "agreement": {"margin": 0.1, "all methods": {"on_each_member's_sign": {"agree": 2, "disagree": 0, "too_close_to_tell": 1}, "on_each_pair's_order": {"agree": 2, "disagree": 0, "too_close_to_tell": 1}}, "RPBE against r²SCAN": {"on_each_member's_sign": {"agree": 2, "disagree": 0, "too_close_to_tell": 1}, "on_each_pair's_order": {"agree": 3, "disagree": 0}, "mean_difference": 0.00333, "mean_absolute_difference_as_percent_of_the_mean_size": 2.4, "mean_absolute_difference_in_changes_between_members_as_percent_of_their_mean_size": 3.3}, "PBEsol against r²SCAN": {"on_each_member's_sign": {"agree": 2, "disagree": 0, "too_close_to_tell": 1}, "on_each_pair's_order": {"agree": 2, "disagree": 0, "too_close_to_tell": 1}, "mean_difference": 0.0233, "mean_absolute_difference_as_percent_of_the_mean_size": 16.7, "mean_absolute_difference_in_changes_between_members_as_percent_of_their_mean_size": 13.3}}}]}